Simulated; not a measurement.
{"formula": "Li2TiVO4", "space_group": "P2/m", "property": "band gap", "method": {"name": "HSE06, without phonons or spin–orbit coupling", "program": "dft", "known_error": "In our tests on seven magnetic oxides of Ti or V, HSE06's gap was 0.9 to 2.2 eV wider than the measured one."}, "notes": ["Whether the gap is direct is judged in the zone of the magnetic cell, which is twice as large as the crystal's primitive cell and folds its bands.", "HSE06 can hold up moments and open a false gap in a compound that is really a metal, as many with one d electron or a mixed valence are.", "The remaining notes are on the crystal's structure and ground state.", "r²SCAN+U can choose the wrong magnetic order, or give one to a crystal that really has none."], "caution": "The crystal's structure or ground state is in some doubt; see the notes after the results.", "values": {"band_gap_eV": 0.9, "gap_type": "indirect", "least_direct_gap_eV": 1.26, "sizes_of_the_largest_moments_within_atomic_spheres_μB": {"V": 1.96}}, "structure": {"cell": {"a": 5.055, "b": 2.95, "c": 5.135, "beta": 108.31}, "sites": [["Li", "1a", 0, 0, 0], ["Li", "1e", 0.5, 0.5, 0], ["Ti", "1f", 0, 0.5, 0.5], ["V", "1g", 0.5, 0, 0.5], ["O", "2m", 0.2287, 0, 0.7301], ["O", "2n", 0.2417, 0.5, 0.2636]], "relaxed_in": "r²SCAN+U (U = 1.4 eV on Ti and 1 eV on V)", "starting_structure": "a calculated one from the Materials Project"}, "ground_state": {"method": "r²SCAN+U", "program": "dft", "energy_above_hull_meV_per_atom": 18, "band_gap_eV": 0.28, "magnetic_order": "antiferromagnetic", "kind_of_order_is_decided_in_this_method": false}, "notes_on_the_results": {"notes": ["The remaining notes are on the crystal's structure and ground state.", "Another structure of this formula, one from the Materials Project in space group P-1, lies 16 meV per atom below the crystal.", "The magnetic order is undecided, since the lowest states are too close to rank with confidence.", "Against the structure on which the magnetic orders were first compared, the lowest one's relaxation strains the crystal by up to 2.0% and shifts atoms by up to 0.05 Å."]}, "run_times": {"this_property": ["HSE06 single point with band energies, 2 runs (16 atoms, 48 k-points, spin-polarised): 62 s (bands at 6 k-points) and 65 s (bands at 5 k-points) on 16 vCPUs (Intel Xeon).", "PBEsol+U single point (16 atoms, 20 k-points, spin-polarised): 8 s on 4 vCPUs (Intel Xeon).", "HSE06 single point (16 atoms, 48 k-points, spin-polarised): 21 s on 16 vCPUs (AMD EPYC).", "Together these used 40 vCPU-minutes."]}}